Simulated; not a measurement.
{"formula": "C11H14Cl2N2Sn", "space_group": "P-1", "property": "refractive index and optical absorption", "method": {"name": "r²SCAN+rVV10 by independent particles, moved to HSE06's gap, without excitons, local fields, phonons or spin–orbit coupling", "program": "dft", "known_error": "In our tests on three crystals of molecules or rare-gas atoms the refractive index was 6 to 9% too high, partly because their relaxed cells are denser than the measured ones."}, "notes": ["Local fields, which are strong in a molecule or a molecular ion, would lower the index most along its bonds, and can halve the birefringence.", "The onsets rest on HSE06's gap, which is too narrow in such crystals, and leave out excitons, which lower a real edge and so take back much of that error, or reverse it. In our two tests, that gap lay 0.3 and 0.4 eV above the measured edge of absorption.", "Coordinates of k are in the reciprocal axes of the conventional cell.", "The remaining notes are on the crystal's structure and ground state.", "In a crystal of molecules, the gap in r²SCAN+rVV10 was typically 35 to 45% narrower than by G₀W₀ in our tests."], "values": {"refractive_index_at_long_wavelengths": 1.81, "electronic_permittivity": 3.27, "refractive_index_at_589_nm": 1.87, "refractive_index_at_589_nm_by_polarisation": {"at 38° from c": 1.66, "at 19° from b": 1.89, "at 28° from a": 2.03}, "birefringence_at_long_wavelengths": 0.313, "birefringence_at_589_nm": 0.37, "abbe_number": 18, "onset_of_direct_absorption_at_1_per_μm_eV": 3.71, "onset_above_band_gap_eV": 0.14, "onset_of_direct_absorption_at_10_per_μm_eV": 3.96, "direct_absorption_at_589_nm_per_μm": 0, "efficiency_of_an_ideal_solar_cell_0.5_μm_thick_by_direct_absorption_percent": 0.5}, "structure": {"cell": {"a": 6.989, "b": 9.461, "c": 10.536, "alpha": 73.21, "beta": 89.84, "gamma": 77.73}, "sites": [["N", "2i", 0.0821, 0.377, 0.3246], ["N", "2i", 0.1761, 0.728, 0.8033], ["H", "2i", 0.0396, 0.1142, 0.8753], ["H", "2i", 0.0319, 0.3678, 0.9258], ["H", "2i", 0.1066, 0.3646, 0.4241], ["H", "2i", 0.1707, 0.4475, 0.2759], ["H", "2i", 0.2796, 0.2612, 0.9433], ["H", "2i", 0.2452, 0.6133, 0.4687], ["H", "2i", 0.2216, 0.4249, 1.0005], ["H", "2i", 0.2652, 0.7591, 0.5396], ["H", "2i", 0.3704, 0.9425, 0.947], ["H", "2i", 0.2949, 0.8412, 0.233], ["H", "2i", 0.4465, 0.697, 0.8938], ["H", "2i", 0.4295, 0.1815, 0.3925], ["H", "2i", 0.4767, 0.6148, 0.5391], ["H", "2i", 0.4713, 0.068, 0.652], ["Sn", "2i", 0.2426, 0.51, 0.7349], ["C", "2i", 0.007, 0.1824, 0.2346], ["C", "2i", 0.0778, 1.0052, 0.8569], ["C", "2i", 0.0631, 0.04, 0.2093], ["C", "2i", 0.1425, 0.2321, 0.3012], ["C", "2i", 0.1861, 0.3738, 0.9257], ["C", "2i", 0.2594, 0.9116, 0.8955], ["C", "2i", 0.3037, 0.7731, 0.8662], ["C", "2i", 0.2534, 0.9506, 0.2513], ["C", "2i", 0.3187, 0.6396, 0.5473], ["C", "2i", 0.3269, 0.1421, 0.3413], ["C", "2i", 0.3826, 0.0013, 0.3162], ["Cl", "2i", 0.1834, 0.3011, 0.6366], ["Cl", "2i", 0.3861, 0.5661, 0.1752]], "relaxed_in": "r²SCAN+rVV10", "starting_structure": "a measured one from the Crystallography Open Database"}, "ground_state": {"method": "r²SCAN+rVV10", "program": "dft", "energy_above_hull_meV_per_atom": 163, "magnetic_order": "none"}, "notes_on_the_results": {"notes": ["Every transition is moved up by 0.76 eV, which makes the least direct gap 3.71 eV, as in HSE06. The band gap in HSE06 is 3.57 eV, and without phonons nothing is absorbed between the two.", "The transition across r²SCAN+rVV10's least direct gap, at a point near k = (−0.06, 0.29, 0.19), is weak: its Kane energy 2|p|²/m is 0.03 eV, as a mean over polarisations. The first transition at that point whose mean Kane energy is 1 eV or more lies 0.94 eV higher.", "Some polarisation reaches 1 per μm at 3.71 eV, and at 3.98 eV all of them do, a spread of 0.26 eV. The first polarisation lies at 42° from b and the last at 41° from c, 89° apart.", "Up to 11 eV, the mean ε₂, smoothed by 0.1 eV, has peaks of 2.8 at 5.1 eV, 2.1 at 6.0 eV and 3.8 at 7.9 eV.", "The remaining notes are on the crystal's structure and ground state.", "Its volume ends 6% smaller than in the measured structure from which it began. The calculation leaves out thermal and zero-point expansion."]}, "run_times": {"this_property": ["HSE06 single point with band energies (60 atoms, 18 k-points, bands at 8 k-points): 28 s on 32 vCPUs (AMD EPYC).", "r²SCAN+rVV10 single point with independent-particle optics (60 atoms, 36 k-points, 248 bands, k·p interpolation between the k-points): 36 s on 16 vCPUs (AMD EPYC).", "r²SCAN+rVV10 single point with independent-particle optics (60 atoms, 36 k-points, 1 k-point for the optics, 86 empty bands): 25 s on 16 vCPUs (AMD EPYC).", "Together these used 31 vCPU-minutes."]}}